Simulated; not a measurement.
{"formula": "C14H26N2O12Zn", "space_group": "P-1", "property": "electric field gradients and quadrupole couplings", "method": {"name": "r²SCAN+rVV10", "program": "dft", "known_error": "In our tests on 74 crystals, 83 quadrupole couplings of various elements lay typically 10% from the measured ones, and within 25% four times in five, though small ones can be far off."}, "notes": ["The gradients are for atoms at rest. Vzz is the tensor's principal value of largest size. A coupling is the size of eQVzz/h, for the isotope's tabulated quadrupole moment Q (Stone, IAEA, INDC(NDS)-0833, 2021). A site's number counts its element's sites in the structure's order.", "Our tests had no ²H, and no ¹⁴N in a molecule. Where water or a CH₃, NH₃ or NH₄ group turns, a measured coupling is an average, and can be far smaller.", "The remaining notes are on the crystal's structure and ground state.", "The gap in r²SCAN+rVV10 is typically 20 to 30% too narrow, by our tests."], "caution": "Some of these results are doubtful; see the notes after them.", "structure": {"cell": {"a": 6.74, "b": 7.759, "c": 9.667, "alpha": 79.62, "beta": 86.19, "gamma": 71.97}, "sites": [["N", "2i", 0.0388, 0.8066, 0.188], ["H", "2i", 0.0759, -0.0158, 0.6957], ["H", "2i", 0.1064, 0.1851, 0.4752], ["H", "2i", 0.1223, 0.357, 0.299], ["H", "2i", 0.145, 0.5798, 0.0892], ["H", "2i", 0.2412, 0.0893, 0.1724], ["H", "2i", 0.2418, 0.1961, 0.0182], ["H", "2i", 0.3093, 0.7663, 0.8671], ["H", "2i", 0.3996, 0.8166, 0.997], ["H", "2i", 0.3815, 0.3817, 0.8395], ["H", "2i", 0.4022, 0.9058, 0.4069], ["H", "2i", 0.4176, 0.3694, 0.6092], ["H", "2i", 0.4463, 0.1739, 0.8128], ["H", "2i", 0.5016, 0.0537, 0.3318], ["Zn", "1a", 0, 0, 0], ["C", "2i", 0.0081, 0.5638, 0.4348], ["C", "2i", 0.0293, 0.1317, 0.6916], ["C", "2i", 0.047, 0.2465, 0.5676], ["C", "2i", 0.0787, 0.5009, 0.3082], ["C", "2i", 0.0923, 0.6254, 0.1888], ["C", "2i", 0.3972, 0.6462, 0.6458], ["C", "2i", 0.4527, 0.4946, 0.5625], ["O", "2i", 0.1497, 0.1591, 0.0936], ["O", "2i", 0.2923, 0.8652, 0.9237], ["O", "2i", 0.3512, 0.6036, 0.774], ["O", "2i", 0.4005, 0.8045, 0.5879], ["O", "2i", 0.4038, 0.2521, 0.8855], ["O", "2i", 0.4225, 0.9728, 0.3131]], "relaxed_in": "r²SCAN+rVV10", "starting_structure": "a measured one from the Crystallography Open Database"}, "values": {"sites": {"N": {"Vzz_1e21_V_per_m2": -7.26, "asymmetry": 0.21, "Vzz_axis": "at 59° to its shortest bond (to C)", "isotope": "14N", "quadrupole_coupling_size_MHz": 3.59, "highest_NQR_line_MHz": 2.88}, "H1": {"Vzz_1e21_V_per_m2": 2.79, "asymmetry": 0.08, "isotope": "2H", "quadrupole_coupling_size_MHz": 0.193, "highest_NQR_line_MHz": 0.149}, "H2": {"Vzz_1e21_V_per_m2": 2.87, "asymmetry": 0.08, "isotope": "2H", "quadrupole_coupling_size_MHz": 0.199, "highest_NQR_line_MHz": 0.153}, "H3": {"Vzz_1e21_V_per_m2": 2.88, "asymmetry": 0.08, "isotope": "2H", "quadrupole_coupling_size_MHz": 0.199, "highest_NQR_line_MHz": 0.153}, "H4": {"Vzz_1e21_V_per_m2": 2.79, "asymmetry": 0.07, "isotope": "2H", "quadrupole_coupling_size_MHz": 0.193, "highest_NQR_line_MHz": 0.148}, "H5": {"Vzz_1e21_V_per_m2": 3.39, "asymmetry": 0.11, "isotope": "2H", "quadrupole_coupling_size_MHz": 0.235, "highest_NQR_line_MHz": 0.183}, "H6": {"Vzz_1e21_V_per_m2": 3.12, "asymmetry": 0.12, "isotope": "2H", "quadrupole_coupling_size_MHz": 0.216, "highest_NQR_line_MHz": 0.168}, "H7": {"Vzz_1e21_V_per_m2": 2.79, "asymmetry": 0.14, "isotope": "2H", "quadrupole_coupling_size_MHz": 0.193, "highest_NQR_line_MHz": 0.151}, "H8": {"Vzz_1e21_V_per_m2": 3.14, "asymmetry": 0.13, "isotope": "2H", "quadrupole_coupling_size_MHz": 0.217, "highest_NQR_line_MHz": 0.17}, "H9": {"Vzz_1e21_V_per_m2": 2.91, "asymmetry": 0.16, "isotope": "2H", "quadrupole_coupling_size_MHz": 0.201, "highest_NQR_line_MHz": 0.158}, "H10": {"Vzz_1e21_V_per_m2": 3.29, "asymmetry": 0.12, "isotope": "2H", "quadrupole_coupling_size_MHz": 0.227, "highest_NQR_line_MHz": 0.177}, "H11": {"Vzz_1e21_V_per_m2": 2.85, "asymmetry": 0.04, "isotope": "2H", "quadrupole_coupling_size_MHz": 0.197, "highest_NQR_line_MHz": 0.15}, "H12": {"Vzz_1e21_V_per_m2": 3.37, "asymmetry": 0.12, "isotope": "2H", "quadrupole_coupling_size_MHz": 0.233, "highest_NQR_line_MHz": 0.182}, "H13": {"Vzz_1e21_V_per_m2": 3.25, "asymmetry": 0.12, "isotope": "2H", "quadrupole_coupling_size_MHz": 0.225, "highest_NQR_line_MHz": 0.175}, "Zn": {"Vzz_1e21_V_per_m2": 3.97, "asymmetry": 0.64, "isotope": "67Zn", "quadrupole_coupling_size_MHz": 11.7, "highest_NQR_line_MHz": 3.29}, "C1": {"Vzz_1e21_V_per_m2": 3.31, "asymmetry": 0.36}, "C2": {"Vzz_1e21_V_per_m2": 3.22, "asymmetry": 0.75}, "C3": {"Vzz_1e21_V_per_m2": 2.84, "asymmetry": 0.11}, "C4": {"Vzz_1e21_V_per_m2": 2.89, "asymmetry": 0.1}, "C5": {"Vzz_1e21_V_per_m2": 3.12, "asymmetry": 0.74}, "C6": {"Vzz_1e21_V_per_m2": 3.7, "asymmetry": 0.31}, "C7": {"Vzz_1e21_V_per_m2": 3.32, "asymmetry": 0.47}, "O1": {"Vzz_1e21_V_per_m2": -12.3, "asymmetry": 0.82, "isotope": "17O", "quadrupole_coupling_size_MHz": 7.6, "highest_NQR_line_MHz": 2.07}, "O2": {"Vzz_1e21_V_per_m2": -12.0, "asymmetry": 0.72, "isotope": "17O", "quadrupole_coupling_size_MHz": 7.43, "highest_NQR_line_MHz": 2.06}, "O3": {"Vzz_1e21_V_per_m2": -11.7, "asymmetry": 0.64, "isotope": "17O", "quadrupole_coupling_size_MHz": 7.22, "highest_NQR_line_MHz": 2.03}, "O4": {"Vzz_1e21_V_per_m2": -12.5, "asymmetry": 0.62, "isotope": "17O", "quadrupole_coupling_size_MHz": 7.71, "highest_NQR_line_MHz": 2.17}, "O5": {"Vzz_1e21_V_per_m2": -12.3, "asymmetry": 0.85, "isotope": "17O", "quadrupole_coupling_size_MHz": 7.6, "highest_NQR_line_MHz": 2.06}, "O6": {"Vzz_1e21_V_per_m2": -12.3, "asymmetry": 0.82, "isotope": "17O", "quadrupole_coupling_size_MHz": 7.64, "highest_NQR_line_MHz": 2.08}}}, "ground_state": {"method": "r²SCAN+rVV10", "program": "dft", "energy_above_hull_meV_per_atom": 115, "magnetic_order": "none"}, "notes_on_the_results": {"notes": ["By Löwdin's projections, N's p orbital along the axis of Vzz holds 1.59 electrons, and the two across it 1.19 each on average. These counts move charge from anions to cations, so they compare only between sites with like neighbours, and to about 0.03 electron. In our tests such counts followed large changes of a gradient, but not always those of about 10%.", "Where the asymmetry is near 1, Vzz's sign and axis say little.", "The remaining notes are on the crystal's structure and ground state.", "Its volume ends 6% smaller than in the measured structure from which it began. The calculation leaves out thermal and zero-point expansion."]}, "run_times": {"this_property": ["r²SCAN+rVV10 single point with electric field gradients (55 atoms, 90 k-points): 20 s on 16 vCPUs (AMD EPYC).", "r²SCAN+rVV10 single point (55 atoms, 90 k-points): 37 s on 16 vCPUs (AMD EPYC).", "Together these used 15 vCPU-minutes."]}}